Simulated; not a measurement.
{"formula": "Co5Ni7", "space_group": "Cmmm", "property": "magnetocrystalline anisotropy and orbital moments", "method": {"name": "r²SCAN with spin–orbit coupling, in the projected form, by second variation, summed by tetrahedra, without the spins' canting", "program": "dft", "known_error": "On 20 ferromagnetic metals in our tests, given their measured structures and orders, it had the measured easy direction for 16 and the anisotropy constant within a factor of two for 10, but another order can reverse its sign. r²SCAN has no unique form for spins that can tilt. On 60 random magnets with small cells, in the DFT code but with smearing, older PAW data and coarser k-meshes, the spin–orbit part in its multicollinear form, which we trust less, differed from the projected form's by a median of 21%, and had the other sign for 6."}, "notes": ["The anisotropy field is 2K/M, the magnetic hardness is √(K/μ₀M²), and the bound on the energy product is for a coercivity as large as that field.", "The anisotropy is for 0 K, and includes the dipolar energy. We haven't tested the orbital moments against measurements.", "An element's sites are numbered as they come in the structure.", "The remaining notes are on the crystal's structure and ground state.", "r²SCAN puts the magnetic metals Cr, Fe and Co too low in energy beside many of their compounds, so one that has been made can seem unstable, most of all where that element is among its competing phases.", "r²SCAN can give a metal moments that are too large, or that the real one lacks, and can choose the wrong order."], "structure": {"cell": {"a": 4.905, "b": 14.744, "c": 3.514}, "sites": [["Co", "2a", 0, 0, 0], ["Co", "4f", 0.25, 0.25, 0.5], ["Co", "4i", 0, 0.1672, 0], ["Ni", "2b", 0.5, 0, 0], ["Ni", "4i", 0, 0.3329, 0], ["Ni", "8q", 0.2485, 0.0831, 0.5]], "relaxed_in": "r²SCAN", "starting_structure": "a calculated one from the Alexandria database"}, "values": {"anisotropy_constant_MJ_per_m3": 0.16, "anisotropy_energy_meV_per_magnetic_atom": 0.01, "easy_axis": "c", "hard_axis": "b", "direction_is_clear_of_the_k_point_error": true, "anisotropy_field_T": 0.3, "magnetic_hardness_parameter": 0.34, "bound_on_the_energy_product_kJ_per_m3": 240, "spin_magnetisation_T": 1.3, "orbital_moments_μB": {"spins along c": {"Co1": 0.082, "Co2": 0.073, "Co3": 0.081, "Ni1": 0.05, "Ni2": 0.048, "Ni3": 0.048}, "spins along a": {"Co1": 0.076, "Co2": 0.069, "Co3": 0.085, "Ni1": 0.053, "Ni2": 0.046, "Ni3": 0.046}}}, "ground_state": {"method": "r²SCAN", "program": "dft", "energy_above_hull_meV_per_atom": 19, "magnetic_order": "ferromagnetic"}, "notes_on_the_results": {"notes": ["Spin–orbit coupling is added to the collinear state by second variation. In r²SCAN the spin moments within atomic spheres are Co1 2.02, Co2 1.95, Co3 2.03, Ni1 0.80, Ni2 0.71, Ni3 0.77 μB. The magnetic atoms are taken to be those of Co1, Co2, Co3, Ni1, Ni2 and Ni3.", "The easiest direction is c. Spins along a cost 0.0103 meV per magnetic atom more, and along b, the hardest, 0.0477. The barrier between the first two is K = 0.156 MJ/m³, to within about 0.038 from the k-points and how they are summed.", "In meV per magnetic atom, the energy along a less that along c is made of +0.0088 from spin–orbit coupling in second variation with smearing, +0.0002 from removing the smearing and +0.0013 from the dipolar fields between the atoms (without a sample's shape). Half the change in each element's spin–orbit energy is Co −0.0017, Ni +0.0108. That splits what two elements cause together equally between them, and would add up to the first part if second order were exact.", "Orbital moments are means over a site's atoms, projected on orthogonalised (Löwdin) atomic orbitals, in second variation, and positive where parallel to the atom's spin.", "The dipolar part is summed over the spin density of the run without spin–orbit coupling. It leaves out each atom's field on itself, taking an atom to be all the points that lie nearest to it. With touching spheres as the atoms, it would be +0.0012 meV per magnetic atom, in place of +0.0013.", "In its projected form, r²SCAN sees the spin density only along the direction that is being tested, so a tilt of the spins away from that direction has no exchange field. Symmetry lets the spins cant when they lie along some of these directions. The projected form leaves out the energy of that canting, which can exceed the whole anisotropy, and reverse its sign.", "The finest k-mesh has 2,304 points. The directions' energies are summed on it by tetrahedra, which have no smearing but converge more slowly with the k-mesh. The density, the spin and orbital moments and the elements' shares have a Gaussian smearing of 0.1 eV. The PAW data and the cutoff, of 561 eV, are the defaults of the DFT code."]}, "run_times": {"this_property": ["r²SCAN single point (12 atoms, 288 k-points, spin-polarised): 38 s on 8 vCPUs (Intel Xeon).", "NumPy and SciPy, dipolar sum over the spin density: 8 s on 8 vCPUs (Intel Xeon).", "r²SCAN single point with force-theorem magnetic anisotropy, continued from the converged state (12 atoms, 288 k-points, 2,304-point k-mesh for the non-self-consistent bands, spin-polarised): 7.8 min on 8 vCPUs (Intel Xeon).", "Together these used 68 vCPU-minutes."]}}